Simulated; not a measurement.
{"material": "amorphous Al₀.₉Ga₀.₁O₁.₅ on InGaP₂", "family": "amorphous insulators on silicon, germanium and other cubic channels", "design": {"channel": "InGaP2", "host": "Al", "guest": "Ga", "share": 0.1, "nitrogen": 0}, "what": "one cell of amorphous Al₀.₉Ga₀.₁O₁.₅", "formula": "Al45Ga5O75", "method": "Quenched from the melt with the learned potential PET-MAD, which also gave the vibrations, and relaxed with its cell in r²SCAN (our DFT code). The gap with vibrations is from one snapshot, so its difference from the gap at rest is noisy. A gap is at Γ. It passes over one filled level for every 20 anions, and up to as many empty ones that are spread over fewer than ten atoms. Our DFT code is version 0.2.0, and VASP is version 6.6.1, in our patched build r10. PET-MAD gives forces in two ways, as the gradient of its energy and by a quicker direct prediction, which needn't agree with it. This cell was quenched with the gradient, and the glasses in the method's own check against measurements with the direct forces. The optical permittivity is from r²SCAN in VASP.", "check_against_measurements": {"summary": "This method failed its check, against internal photoemission from one group on 12 channels and photoemission from seven groups on silicon. Between channels, a change in the insulator's conduction edge over the channel's valence edge was 0.68 eV off (root mean square), where 0.5 was allowed and predicting no change gives 0.70. A change of insulator was 0.69 eV off for electrons, against 0.64, and 0.87 for holes, against 0.92. Without silica, both were about twice as far off as predicting no change. Against internal photoemission, the conduction edges of insulators other than silica lay 0.5 eV too low on silicon, on average, and 0.5 eV too high on germanium. Barriers for holes were 0.7 eV too high on average, and Al₂O₃'s and HfO₂'s on silicon 0.9 to 2.3 eV too high. Nine of the alloy channels weren't compared, SiGe among them. The channel's gap, which the barrier for electrons subtracts, is unchecked, as are the density, the permittivity and the bonds.", "properties": {}}, "caveats": ["By our own rule, a cell is partly crystallised if its cations' strongest Bragg peak is over half a perfect crystal's. Glassy ones have 0.15 to 0.4 of it, and some lie between.", "The hybrid's gaps of these glasses can miss those of real films by about 2 eV either way. Silica's is 9.9 eV against a measured 8.9 (Afanas'ev and Stesmans, 2000)."], "quench_ps": 13.8, "partly_crystallised": false, "density_g_cm3": 3.155, "optical_permittivity_zz": 2.733, "gap_ev": {"r2scan": 4.187, "hse06": 5.3, "dielectric_dependent_pbe0": 7.23, "dielectric_dependent_pbe0_with_vibrations": 6.869}, "cations": {"Al": {"anions_around": 4.422, "median_bond_angstrom": 1.795}, "Ga": {"anions_around": 4.4, "median_bond_angstrom": 1.859}}, "largest_force_left_ev_angstrom": 0.022, "structure_from_learned_potential": {"lattice_angstrom": [[11.409, 0.0, 0.0], [0.0, 11.409, 0.0], [0.0, 0.0, 11.409]], "sites_fractional": [["O", 0.5563, 0.6239, 0.0735], ["O", 0.5609, 0.3058, 0.5075], ["Ga", 0.3239, 0.5288, 0.0288], ["O", 0.8241, 0.6643, 0.1488], ["Al", 0.6734, 0.4025, 0.4584], ["O", 0.9019, 0.0666, 0.7189], ["O", 0.1301, 0.1857, 0.587], ["Al", 0.5774, 0.9818, 0.6206], ["Al", 0.7006, 0.9429, 0.9867], ["O", 0.3331, 0.8734, 0.3896], ["O", 0.9253, 0.0995, 0.4707], ["O", 0.4258, 0.7088, 0.5276], ["Al", 0.1448, 0.103, 0.2185], ["Al", 0.8533, 0.5974, 0.4451], ["O", 0.766, 0.2195, 0.8787], ["Al", 0.4064, 0.3195, 0.5113], ["O", 0.5396, 0.7449, 0.3019], ["Ga", 0.4069, 0.7606, 0.6882], ["O", 0.8475, 0.8717, 0.3396], ["Al", 0.976, 0.7975, 0.5776], ["O", 0.8399, 0.8694, 0.5717], ["O", 0.1169, 0.7734, 0.9715], ["O", 0.7541, 0.2818, 0.3765], ["Al", 0.2143, 0.8467, 0.4791], ["O", 0.7189, 0.6129, 0.9279], ["O", 0.8736, 0.4016, 0.1748], ["Al", 0.5933, 0.6035, 0.3756], ["O", 0.1815, 0.3816, 0.752], ["O", 0.5947, 0.8837, 0.4907], ["O", 0.6792, 0.9291, 0.7224], ["O", 0.6667, 0.3929, 0.973], ["Al", 0.4634, 0.6618, 0.1916], ["Al", 0.8446, 0.9139, 0.7342], ["O", 0.5843, 0.5293, 0.5181], ["O", 0.9604, 0.5742, 0.3347], ["O", 0.9657, 0.3001, 0.6482], ["Al", 0.2907, 0.9619, 0.7355], ["Al", 0.114, 0.3411, 0.6177], ["O", 0.5212, 0.089, 0.289], ["O", 0.1587, 0.0572, 0.3768], ["Al", 0.6847, 0.7111, 0.0437], ["O", 0.0658, 0.5893, 0.1194], ["Al", 0.6541, 0.7917, 0.7875], ["Ga", 0.2474, 0.2832, 0.1191], ["O", 0.394, 0.3241, 0.6899], ["O", 0.2643, 0.7935, 0.7531], ["Al", 0.0086, 0.9915, 0.3883], ["O", 0.2035, 0.566, 0.3233], ["Al", 0.5842, 0.5164, 0.9345], ["O", 0.7127, 0.8508, 0.1176], ["Al", 0.3164, 0.5965, 0.5399], ["O", 0.2325, 0.9639, 0.5886], ["Al", 0.8414, 0.6172, 0.8295], ["Al", 0.6428, 0.2331, 0.9875], ["O", 0.0085, 0.3948, 0.9822], ["O", 0.5178, 0.2293, 0.9005], ["O", 0.6896, 0.0883, 0.5192], ["O", 0.0467, 0.1707, 0.8678], ["O", 0.7991, 0.7508, 0.7654], ["O", 0.7286, 0.6854, 0.4246], ["O", 0.5334, 0.125, 0.6759], ["Al", 0.8403, 0.8132, 0.1969], ["Al", 0.0886, 0.5808, 0.4427], ["O", 0.1038, 0.4521, 0.5205], ["O", 0.1942, 0.6891, 0.5144], ["O", 0.457, 0.5536, 0.3005], ["Al", 0.4006, 0.1711, 0.3217], ["Al", 0.0905, 0.8789, 0.0867], ["O", 0.0595, 0.8691, 0.4673], ["O", 0.2101, 0.533, 0.9187], ["O", 0.9857, 0.6309, 0.8595], ["Al", 0.4694, 0.8209, 0.4199], ["Ga", 0.1073, 0.3244, 0.8843], ["O", 0.0054, 0.8401, 0.7211], ["Al", 0.335, 0.4603, 0.3163], ["Al", 0.7841, 0.132, 0.4052], ["Al", 0.8881, 0.0492, 0.152], ["O", 0.6209, 0.8222, 0.9324], ["O", 0.6525, 0.2626, 0.1512], ["O", 0.3732, 0.5626, 0.6853], ["O", 0.3352, 0.458, 0.4821], ["Ga", 0.7184, 0.3653, 0.8172], ["O", 0.131, 0.8064, 0.2154], ["O", 0.9005, 0.1632, 0.0518], ["Al", 0.1204, 0.8193, 0.8217], ["Al", 0.2269, 0.0952, 0.5084], ["O", 0.6459, 0.0735, 0.044], ["Al", 0.1797, 0.6643, 0.2046], ["Al", 0.3297, 0.4441, 0.783], ["O", 0.551, 0.6978, 0.7273], ["O", 0.7325, 0.3036, 0.6571], ["O", 0.9993, 0.0561, 0.2508], ["Al", 0.0853, 0.6114, 0.9655], ["O", 0.2351, 0.2483, 0.9639], ["O", 0.6776, 0.48, 0.3168], ["O", 0.933, 0.9025, 0.1082], ["O", 0.4265, 0.4843, 0.9144], ["O", 0.2942, 0.1563, 0.2093], ["O", 0.3565, 0.1685, 0.4792], ["O", 0.5978, 0.4749, 0.7747], ["O", 0.9656, 0.652, 0.5346], ["Al", 0.5382, 0.5559, 0.6625], ["Al", 0.4378, 0.1953, 0.7792], ["Al", 0.9674, 0.2993, 0.0938], ["O", 0.4021, 0.3224, 0.3391], ["Al", 0.6317, 0.1138, 0.1939], ["O", 0.7706, 0.0773, 0.2565], ["O", 0.306, 0.4261, 0.1541], ["O", 0.1657, 0.9639, 0.8394], ["O", 0.8344, 0.4759, 0.7653], ["O", 0.321, 0.6618, 0.1275], ["O", 0.1507, 0.0253, 0.0693], ["O", 0.4413, 0.9185, 0.683], ["Al", 0.7354, 0.3583, 0.2375], ["Al", 0.8897, 0.1215, 0.8768], ["O", 0.8108, 0.466, 0.51], ["O", 0.3165, 0.102, 0.8039], ["Al", 0.1839, 0.0962, 0.9171], ["Al", 0.9752, 0.1473, 0.6133], ["Al", 0.9277, 0.5522, 0.1851], ["Al", 0.6333, 0.2064, 0.5976], ["Al", 0.7447, 0.8392, 0.4548], ["Al", 0.8532, 0.3983, 0.6372], ["O", 0.0944, 0.2536, 0.1743], ["O", 0.8268, 0.974, 0.8997]]}, "structure_after_r2scan": {"lattice_angstrom": [[11.319, -0.067, 0.31], [-0.067, 11.441, -0.095], [0.31, -0.095, 11.237]], "sites_fractional": [["O", 0.561, 0.6164, 0.0814], ["O", 0.5569, 0.3049, 0.515], ["Ga", 0.3316, 0.531, 0.0303], ["O", 0.8282, 0.6649, 0.1508], ["Al", 0.6735, 0.4032, 0.4684], ["O", 0.9001, 0.0648, 0.7174], ["O", 0.1278, 0.1867, 0.5757], ["Al", 0.5789, 0.9873, 0.6273], ["Al", 0.6976, 0.9391, 0.9912], ["O", 0.3351, 0.8622, 0.381], ["O", 0.924, 0.0978, 0.467], ["O", 0.4261, 0.7107, 0.5266], ["Al", 0.1477, 0.1077, 0.2163], ["Al", 0.8477, 0.6075, 0.4448], ["O", 0.7656, 0.2176, 0.8698], ["Al", 0.4017, 0.3189, 0.5197], ["O", 0.5471, 0.7421, 0.301], ["Ga", 0.4075, 0.7612, 0.6894], ["O", 0.8579, 0.8758, 0.3386], ["Al", 0.9719, 0.802, 0.577], ["O", 0.8376, 0.8743, 0.5709], ["O", 0.1323, 0.7673, 0.9743], ["O", 0.7546, 0.2826, 0.376], ["Al", 0.2145, 0.8382, 0.4775], ["O", 0.7357, 0.6108, 0.9335], ["O", 0.8733, 0.4031, 0.1758], ["Al", 0.588, 0.603, 0.3829], ["O", 0.1769, 0.3878, 0.7424], ["O", 0.5945, 0.8895, 0.4906], ["O", 0.6741, 0.9285, 0.7297], ["O", 0.6732, 0.3904, 0.9673], ["Al", 0.4613, 0.6601, 0.2005], ["Al", 0.8425, 0.9164, 0.7365], ["O", 0.5757, 0.528, 0.5239], ["O", 0.9599, 0.5824, 0.3329], ["O", 0.9649, 0.2922, 0.6633], ["Al", 0.2826, 0.9562, 0.7325], ["Al", 0.112, 0.3397, 0.6121], ["O", 0.5165, 0.0885, 0.2901], ["O", 0.1604, 0.0517, 0.3686], ["Al", 0.6905, 0.7081, 0.0507], ["O", 0.0691, 0.5836, 0.1144], ["Al", 0.6523, 0.7897, 0.7912], ["Ga", 0.2519, 0.2856, 0.1076], ["O", 0.3935, 0.3252, 0.7028], ["O", 0.2554, 0.7876, 0.7425], ["Al", 0.0049, 0.9822, 0.3805], ["O", 0.1916, 0.5543, 0.3235], ["Al", 0.5954, 0.5153, 0.9357], ["O", 0.7202, 0.8508, 0.1213], ["Al", 0.3195, 0.5934, 0.5418], ["O", 0.2312, 0.9609, 0.5836], ["Al", 0.855, 0.6226, 0.8223], ["Al", 0.6393, 0.234, 0.9844], ["O", 0.0069, 0.3952, 0.9746], ["O", 0.5034, 0.2266, 0.9197], ["O", 0.6883, 0.0903, 0.523], ["O", 0.048, 0.1629, 0.8656], ["O", 0.799, 0.7505, 0.7628], ["O", 0.7236, 0.6917, 0.4266], ["O", 0.536, 0.1294, 0.6893], ["Al", 0.8492, 0.8143, 0.1935], ["Al", 0.0791, 0.5779, 0.4484], ["O", 0.0457, 0.4485, 0.5319], ["O", 0.1926, 0.6793, 0.5153], ["O", 0.4405, 0.5619, 0.32], ["Al", 0.4007, 0.1795, 0.3189], ["Al", 0.1025, 0.8772, 0.0864], ["O", 0.0616, 0.8656, 0.4629], ["O", 0.2217, 0.5275, 0.9145], ["O", 0.0042, 0.6506, 0.8487], ["Al", 0.4728, 0.8238, 0.4189], ["Ga", 0.1037, 0.3163, 0.8731], ["O", 0.0008, 0.8467, 0.7193], ["Al", 0.3256, 0.4561, 0.3191], ["Al", 0.7855, 0.1339, 0.4039], ["Al", 0.8932, 0.049, 0.1476], ["O", 0.6208, 0.8142, 0.942], ["O", 0.6517, 0.2625, 0.1511], ["O", 0.3741, 0.5609, 0.6871], ["O", 0.3007, 0.4447, 0.4975], ["Ga", 0.74, 0.3689, 0.8073], ["O", 0.1246, 0.8018, 0.218], ["O", 0.8986, 0.1648, 0.0495], ["Al", 0.1079, 0.8072, 0.8209], ["Al", 0.2251, 0.0892, 0.5014], ["O", 0.6425, 0.072, 0.0424], ["Al", 0.1736, 0.6596, 0.2079], ["Al", 0.3225, 0.4484, 0.7903], ["O", 0.5472, 0.6986, 0.7323], ["O", 0.7429, 0.3145, 0.6409], ["O", 0.9998, 0.0598, 0.2477], ["Al", 0.0947, 0.61, 0.9595], ["O", 0.2354, 0.2525, 0.9509], ["O", 0.6693, 0.4786, 0.3197], ["O", 0.9435, 0.9034, 0.1012], ["O", 0.4371, 0.4897, 0.9121], ["O", 0.2965, 0.1686, 0.2066], ["O", 0.3534, 0.1703, 0.4784], ["O", 0.6179, 0.4815, 0.7737], ["O", 0.9575, 0.6569, 0.538], ["Al", 0.5388, 0.5536, 0.674], ["Al", 0.4312, 0.1976, 0.7927], ["Al", 0.968, 0.3007, 0.0914], ["O", 0.4074, 0.3299, 0.3445], ["Al", 0.6327, 0.1141, 0.1939], ["O", 0.7694, 0.0755, 0.2545], ["O", 0.3114, 0.4257, 0.1539], ["O", 0.1573, 0.9543, 0.8429], ["O", 0.8575, 0.4823, 0.7547], ["O", 0.3219, 0.6611, 0.1336], ["O", 0.1618, 0.0253, 0.0692], ["O", 0.438, 0.9196, 0.6844], ["Al", 0.7314, 0.3585, 0.2391], ["Al", 0.8882, 0.1202, 0.875], ["O", 0.807, 0.4759, 0.5052], ["O", 0.3108, 0.0964, 0.8021], ["Al", 0.1823, 0.0907, 0.9142], ["Al", 0.971, 0.1471, 0.6091], ["Al", 0.9272, 0.5517, 0.1847], ["Al", 0.6352, 0.2125, 0.6038], ["Al", 0.7449, 0.8449, 0.4552], ["Al", 0.8867, 0.4125, 0.6147], ["O", 0.0949, 0.2561, 0.1671], ["O", 0.827, 0.9716, 0.9016]]}, "run_times": ["r²SCAN and HSE06 on the channel's crystal in our DFT code (8 atoms): 85 s on 16 vCPUs (Intel Xeon).", "melt and quench of the insulator on the channel with PET-MAD, 10 runs (255 atoms): 590 to 1,757 s each on 16 vCPUs (AMD EPYC, Intel Xeon).", "r²SCAN relaxation of the stack in our DFT code, 10 runs (255 atoms): 200 to 694 s each on 16 vCPUs (AMD EPYC, Intel Xeon).", "melt, quench and vibrations of the glass with PET-MAD, on its energy's gradient, 6 runs (125 atoms): 6,760 to 6,919 s each on 4 vCPUs (AMD EPYC).", "r²SCAN relaxation of the glass in our DFT code, 6 runs (125 atoms): 109 to 301 s each on 16 vCPUs (AMD EPYC).", "levels of the glass in our DFT code, once with HSE06 and twice with dielectric-dependent PBE0, 6 runs (125 atoms): 171 to 451 s each on 16 vCPUs (AMD EPYC, Intel Xeon)."]}